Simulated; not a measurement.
{"material": "amorphous SiO₂/largely crystalline HfO₂ with an oxide layer of 50% Lu and 50% Nd", "family": "dipole layers between amorphous silica and largely crystalline hafnia", "design": {"dopant": "Lu", "codopant": "Nd", "share": 50}, "added_cations_1e14_per_cm2": {"Lu": 3.63, "Nd": 3.63}, "method": "Learned potentials made this structure. NEP89 quenched the two films, and PET-MAD relaxed them, and then, with every mass set to 25 u, melted the middle of the stack at 5000 K, held it at 3200 K for 4.5 ps, cooled it to 1400 K in 9 ps and then to 100 K, and relaxed it. r²SCAN in our DFT code at 500 eV (PAW, Γ point, dipole correction) then relaxed it for up to 12 steps, towards 0.12 eV/Å. Atoms tagged 0 stayed where the potentials put them, and those tagged 2 moved as one body. The undoped stacks' and crystalline oxides' values were calculated beforehand in our DFT code, with the same PAW files. A threshold shift is the vacuum step of a blank, which is the same stack with a layer of HfO₂, less this stack's. The learned potential is poor for open 4f shells, so it melted La in place of Nd, and only the DFT relaxation tells the two apart. There Nd is trivalent, with its 4f electrons held in the core, so their levels are left out of the gap.", "check_against_measurements": "This method missed its check: for six elements, differences between mean shifts were 0.32 V off, where 0.25 was allowed and predicting no change gives 0.44. That supports a large change's direction, and not its size. The other quantities are unchecked. No measured shift was compared for Lu. No measured shift was compared for Nd.", "limits": "There is no silicon channel, gate metal or fixed charge, and the layer was put at the interface by hand. The potentials have no explicit long-range electrostatics. PET-MAD's energies favour large dipoles more than r²SCAN's do, so it probably exaggerates differences between layers. The slab's free faces can set its gap. The melt's height is fixed by an assumed volume for each oxide, which the added thickness mostly repeats.", "note": "This is one small glass. Its step scatters from glass to glass by 0.6 to 1.2 V, depending on the layer, so only the mean of many is a prediction. A state's shares are as our DFT code divides it among the atoms, and another division would give other shares.", "caution": "Some of these results are doubtful; see the notes after them.", "zero_of_the_shifts": "The blank only adds HfO₂ to HfO₂, which should shift nothing, yet its vacuum step lies 0.26 ± 0.05 V from that of the stack with no layer, for an unknown cause. So the zero of these shifts is unsure by about that much, and those from the blank were mostly more negative than the measured ones.", "threshold_shift_of_all_cells_V": {"mean": -0.295, "standard_error": 0.064, "cells": 128, "mean_from_the_stack_with_no_layer": -0.03}, "r2SCAN": {"vacuum_step_hafnia_less_silica_eV": 0.12, "slab_gap_eV": 3.658, "highest_filled_state_shares": {"Si": 0.0, "O": 0.95, "Hf": 0.05, "Nd": 0.0, "Lu": 0.0}, "lowest_empty_state_shares": {"Si": 0.12, "O": 0.63, "Hf": 0.01, "Nd": 0.14, "Lu": 0.09}, "threshold_shift_V": -1.915, "largest_force_left_eV_per_angstrom": 0.091, "dopants": {"Lu": {"effective_coordination_number": 4.68, "oxygen_bond_angstrom": 2.171, "share_of_its_oxygens_on_Si": 0.58, "share_of_its_oxygens_on_Hf": 0.37}, "Nd": {"effective_coordination_number": 5.44, "oxygen_bond_angstrom": 2.415, "share_of_its_oxygens_on_Si": 0.55, "share_of_its_oxygens_on_Hf": 0.45}}, "Si_O_Si_bridges": 42, "oxygens_on_one_Si": 12, "O_O_bonds": 0}, "structure_from_the_learned_potentials": {"cell_angstrom": [10.5, 10.5, 29.0], "elements": "Si O O Si O O Si O O O O O O O O O O O Si Si O Si O O O O Si Si O O Si O O Si Si O Si O Si Si O O O O Si Si O O O O O O O Si Si O O O Si Si Si O O Si O O O Si O O O Si O O O O Hf O O O O Hf O O O O Hf O O O O O O Hf O Hf O O Hf O O O O Hf Hf Hf Hf Hf O Hf Hf Hf Hf O Hf Hf Hf O Hf O O O O Hf O Hf O O O O O O O O O O Hf O O Hf O Hf O O Nd Lu Nd O O O O Nd Lu O Nd O O O O O Lu O Lu O", "tags": "00100110100011011001000010011011101100100111100001101101110010010111010111121121111211222212122221221222112121112122112211122111221212221122211211111111111111111111", "positions_angstrom": [[9.808, 4.388, 5.896], [6.827, 3.411, 7.689], [8.637, 6.424, 11.929], [0.954, 9.727, 6.343], [6.502, 7.398, 5.347], [5.178, 5.792, 12.244], [2.949, 4.492, 9.064], [2.878, 5.903, 8.252], [8.393, 7.724, 9.672], [0.759, 0.532, 5.357], [5.803, 4.938, 5.899], [9.678, 7.114, 7.351], [7.236, 8.636, 11.939], [10.17, 3.283, 14.927], [9.866, 4.404, 7.51], [3.231, 8.409, 9.211], [0.667, 1.627, 10.873], [4.779, 7.23, 7.184], [6.358, 0.833, 6.331], [9.584, 1.656, 10.551], [8.28, 4.0, 5.501], [10.03, 7.358, 5.788], [0.396, 3.266, 5.403], [7.738, 0.859, 7.23], [6.13, 4.359, 10.155], [0.888, 8.255, 5.662], [6.811, 3.658, 6.093], [8.549, 7.93, 11.291], [6.945, 0.511, 15.178], [4.859, 0.7, 7.047], [10.382, 4.141, 9.029], [5.018, 6.68, 9.669], [7.709, 2.86, 13.984], [3.263, 0.778, 7.481], [5.801, 3.321, 8.962], [3.456, 4.847, 10.604], [3.914, 7.117, 8.527], [10.159, 9.804, 7.365], [8.962, 3.867, 13.986], [6.037, 6.415, 6.542], [4.265, 3.652, 8.508], [0.766, 6.192, 12.44], [5.676, 1.82, 9.781], [1.506, 3.791, 8.987], [5.041, 5.448, 10.716], [0.844, 1.93, 6.208], [7.196, 6.24, 7.701], [6.655, 10.052, 5.35], [10.175, 5.834, 5.221], [4.673, 10.055, 10.702], [9.421, 3.007, 9.672], [2.39, 1.992, 6.771], [10.242, 5.344, 10.121], [4.262, 1.099, 10.258], [7.415, 8.677, 5.744], [8.628, 1.369, 11.772], [3.332, 1.766, 11.394], [3.226, 0.988, 9.045], [9.21, 0.554, 7.877], [8.287, 7.394, 8.119], [1.907, 0.974, 11.637], [6.299, 2.237, 5.486], [8.869, 8.301, 5.1], [3.342, 8.955, 10.753], [10.222, 1.77, 7.408], [6.294, 5.206, 20.243], [8.571, 5.315, 14.604], [6.551, 1.764, 14.202], [7.6, 8.695, 7.387], [9.036, 0.475, 9.483], [2.43, 9.941, 7.011], [9.991, 5.488, 11.748], [9.325, 7.618, 19.341], [7.433, 7.771, 15.913], [2.747, 0.634, 20.159], [6.238, 9.026, 23.889], [3.57, 3.521, 15.068], [2.664, 5.632, 20.148], [2.739, 9.028, 23.891], [2.552, 3.851, 13.5], [1.309, 8.415, 19.282], [10.152, 9.286, 18.496], [5.299, 2.451, 14.978], [4.484, 6.623, 21.886], [0.991, 0.328, 18.157], [0.962, 5.847, 18.012], [4.482, 2.625, 23.463], [9.736, 6.587, 23.848], [0.986, 9.348, 22.077], [2.736, 3.774, 23.9], [6.712, 2.52, 19.339], [6.233, 1.332, 23.833], [8.213, 5.16, 17.896], [2.736, 10.463, 22.357], [0.978, 1.377, 21.878], [6.238, 10.463, 22.361], [4.482, 1.372, 21.877], [4.422, 0.445, 18.063], [9.737, 10.467, 22.363], [9.738, 9.03, 23.895], [4.125, 3.259, 18.845], [4.487, 9.346, 22.072], [7.986, 1.376, 21.881], [4.488, 7.879, 23.467], [0.747, 1.599, 19.749], [7.996, 7.115, 17.794], [0.983, 2.625, 23.468], [2.676, 4.504, 18.393], [6.231, 3.774, 23.89], [0.61, 6.567, 19.802], [7.992, 4.194, 19.628], [7.939, 0.918, 19.637], [7.989, 7.879, 23.468], [3.972, 8.419, 19.677], [6.234, 5.214, 22.366], [2.735, 5.214, 22.373], [4.819, 6.676, 19.626], [8.399, 10.335, 17.927], [0.987, 7.881, 23.472], [9.734, 1.335, 23.838], [6.199, 0.157, 20.26], [2.772, 1.675, 15.599], [1.33, 3.194, 18.925], [9.736, 5.217, 22.374], [7.989, 6.625, 21.885], [4.747, 1.603, 19.677], [9.711, 5.151, 20.301], [5.993, 1.076, 12.85], [7.987, 4.099, 22.08], [7.99, 9.348, 22.075], [4.012, 6.15, 17.808], [2.736, 6.586, 23.844], [2.997, 8.91, 16.775], [2.732, 1.332, 23.828], [0.985, 4.101, 22.085], [6.239, 6.584, 23.838], [2.882, 9.629, 18.675], [9.57, 4.084, 12.464], [4.481, 4.096, 22.075], [7.984, 2.628, 23.467], [9.733, 3.776, 23.9], [3.587, 7.077, 15.997], [9.766, 0.002, 20.222], [0.982, 6.628, 21.89], [4.494, 0.041, 15.773], [2.934, 5.833, 12.921], [0.246, 5.579, 15.909], [2.348, 4.444, 16.36], [9.764, 8.146, 16.871], [2.078, 9.96, 11.011], [10.244, 10.163, 14.86], [6.515, 6.698, 14.048], [6.996, 0.161, 11.358], [9.85, 8.762, 11.702], [0.948, 8.737, 13.23], [9.293, 2.483, 19.585], [4.406, 5.511, 14.81], [1.621, 0.681, 13.172], [4.838, 8.19, 14.967], [3.207, 7.904, 11.935], [0.809, 1.478, 14.939], [1.968, 6.933, 14.762], [8.448, 9.671, 15.84], [6.349, 7.501, 18.679]]}, "structure_after_r2SCAN": {"cell_angstrom": [10.5, 10.5, 29.0], "elements": "Si O O Si O O Si O O O O O O O O O O O Si Si O Si O O O O Si Si O O Si O O Si Si O Si O Si Si O O O O Si Si O O O O O O O Si Si O O O Si Si Si O O Si O O O Si O O O Si O O O O Hf O O O O Hf O O O O Hf O O O O O O Hf O Hf O O Hf O O O O Hf Hf Hf Hf Hf O Hf Hf Hf Hf O Hf Hf Hf O Hf O O O O Hf O Hf O O O O O O O O O O Hf O O Hf O Hf O O Nd Lu Nd O O O O Nd Lu O Nd O O O O O Lu O Lu O", "tags": "00100110100011011001000010011011101100100111100001101101110010010111010111121121111211222212122221221222112121112122112211122111221212221122211211111111111111111111", "positions_angstrom": [[9.808, 4.388, 5.896], [6.827, 3.411, 7.689], [8.746, 6.385, 11.908], [0.954, 9.727, 6.343], [6.502, 7.398, 5.347], [5.316, 5.855, 12.168], [2.969, 4.5, 9.073], [2.878, 5.903, 8.252], [8.398, 7.725, 9.671], [0.759, 0.532, 5.357], [5.803, 4.938, 5.899], [9.678, 7.114, 7.351], [7.341, 8.582, 11.991], [10.419, 3.174, 14.87], [9.866, 4.404, 7.51], [3.248, 8.422, 9.2], [0.759, 1.613, 10.866], [4.779, 7.23, 7.184], [6.358, 0.833, 6.331], [9.675, 1.649, 10.567], [8.28, 4.0, 5.501], [10.03, 7.358, 5.788], [0.396, 3.266, 5.403], [7.738, 0.859, 7.23], [6.178, 4.362, 10.117], [0.888, 8.255, 5.662], [6.811, 3.658, 6.093], [8.646, 7.901, 11.292], [7.138, 0.497, 14.933], [4.859, 0.7, 7.047], [10.424, 4.143, 9.026], [5.058, 6.695, 9.624], [7.925, 2.892, 13.85], [3.263, 0.778, 7.481], [5.804, 3.316, 8.954], [3.521, 4.882, 10.587], [3.914, 7.117, 8.527], [10.159, 9.804, 7.365], [9.238, 3.812, 13.932], [6.037, 6.415, 6.542], [4.265, 3.652, 8.508], [0.889, 6.241, 12.408], [5.703, 1.821, 9.733], [1.54, 3.776, 8.965], [5.114, 5.466, 10.668], [0.844, 1.93, 6.208], [7.196, 6.24, 7.701], [6.655, 10.052, 5.35], [10.175, 5.834, 5.221], [4.746, 10.054, 10.657], [9.491, 3.002, 9.69], [2.39, 1.992, 6.771], [10.33, 5.372, 10.086], [4.31, 1.103, 10.252], [7.415, 8.677, 5.744], [8.734, 1.312, 11.782], [3.408, 1.762, 11.406], [3.256, 0.982, 9.046], [9.21, 0.554, 7.877], [8.287, 7.394, 8.119], [1.977, 1.0, 11.71], [6.299, 2.237, 5.486], [8.869, 8.301, 5.1], [3.411, 8.981, 10.734], [10.222, 1.77, 7.408], [6.532, 5.257, 19.972], [8.88, 5.278, 14.529], [6.754, 1.816, 14.044], [7.6, 8.695, 7.387], [9.066, 0.489, 9.481], [2.43, 9.941, 7.011], [10.138, 5.495, 11.726], [9.562, 7.712, 19.114], [7.619, 7.693, 15.734], [2.941, 0.687, 19.859], [6.467, 9.099, 23.615], [3.791, 3.512, 14.899], [2.889, 5.698, 19.904], [2.968, 9.102, 23.616], [2.834, 3.875, 13.316], [1.538, 8.512, 18.968], [10.376, 9.333, 18.182], [5.565, 2.504, 14.893], [4.713, 6.696, 21.612], [1.158, 0.459, 17.715], [1.212, 5.916, 17.782], [4.711, 2.698, 23.188], [9.965, 6.66, 23.573], [1.215, 9.421, 21.803], [2.965, 3.847, 23.626], [6.942, 2.557, 19.056], [6.462, 1.406, 23.559], [8.459, 5.164, 17.663], [2.965, 10.536, 22.083], [1.207, 1.45, 21.603], [6.467, 10.537, 22.086], [4.711, 1.446, 21.603], [4.683, 0.507, 17.812], [9.966, 10.54, 22.089], [9.967, 9.104, 23.621], [4.356, 3.328, 18.611], [4.716, 9.419, 21.797], [8.215, 1.45, 21.607], [4.717, 7.952, 23.193], [0.972, 1.646, 19.46], [8.236, 7.105, 17.611], [1.212, 2.698, 23.193], [2.902, 4.565, 18.172], [6.46, 3.847, 23.616], [0.84, 6.657, 19.553], [8.23, 4.22, 19.394], [8.173, 0.959, 19.362], [8.218, 7.953, 23.194], [4.2, 8.483, 19.392], [6.463, 5.287, 22.092], [2.964, 5.288, 22.099], [5.059, 6.741, 19.385], [8.61, 10.378, 17.628], [1.216, 7.954, 23.198], [9.963, 1.408, 23.564], [6.438, 0.215, 19.99], [3.074, 1.638, 15.381], [1.55, 3.245, 18.671], [9.965, 5.29, 22.1], [8.218, 6.698, 21.611], [5.001, 1.674, 19.42], [9.945, 5.229, 20.026], [6.108, 1.188, 12.692], [8.216, 4.172, 21.806], [8.219, 9.421, 21.801], [4.233, 6.206, 17.574], [2.965, 6.659, 23.569], [3.236, 9.026, 16.501], [2.961, 1.405, 23.554], [1.214, 4.174, 21.811], [6.468, 6.657, 23.564], [3.131, 9.697, 18.409], [9.824, 4.049, 12.398], [4.71, 4.17, 21.801], [8.213, 2.701, 23.193], [9.962, 3.849, 23.625], [3.838, 7.182, 15.811], [10.013, 0.045, 19.918], [1.211, 6.701, 21.615], [4.778, 0.093, 15.579], [3.097, 5.884, 12.865], [0.509, 5.568, 15.716], [2.518, 4.379, 16.158], [9.958, 8.092, 16.64], [2.16, 9.978, 11.063], [10.443, 10.032, 14.756], [6.706, 6.617, 13.95], [7.112, 0.104, 11.312], [9.942, 8.746, 11.648], [1.09, 8.761, 13.148], [9.528, 2.524, 19.324], [4.624, 5.551, 14.7], [1.682, 0.69, 13.233], [5.11, 8.242, 14.759], [3.318, 7.925, 11.906], [1.013, 1.319, 15.252], [2.169, 6.992, 14.637], [8.584, 9.594, 15.602], [6.585, 7.57, 18.459]]}, "notes_on_the_results": {"known_limit": "Where our DFT code holds a lanthanide's 4f shell in the core, it uses pslibrary's PAW files with an added f projector. That projector was set by agreement with VASP, so a repeat in VASP isn't wholly independent. "}, "run_times": ["melt and quench of 2 cells with the learned potential PET-MAD, 64 runs (164 atoms): 2,451 to 6,297 s each on 4 vCPUs (AMD EPYC, Intel Xeon).", "r²SCAN relaxation in our DFT code, 128 runs (164 atoms): 128 to 1,250 s each on 16 vCPUs (AMD EPYC, Intel Xeon).", "HSE06 single point in our DFT code, 4 runs (164 atoms): 422 to 1,020 s each on 16 vCPUs (AMD EPYC, Intel Xeon)."]}